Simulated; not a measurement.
{"formula": "MgPuI6", "space_group": "P-31m", "property": "refractive index and optical absorption", "method": {"name": "r²SCAN+rVV10 by independent particles, moved to HSE06's gap, without excitons, local fields, phonons or spin–orbit coupling", "program": "dft", "known_error": "We have no test on magnets, and in our tests on 54 other crystals with direct gaps over 1.2 eV, it missed the refractive index measured below the gap by 3% on average."}, "notes": ["Spin–orbit coupling, which is left out, splits a partly filled f shell, and may change the gap and this spectrum markedly.", "The onsets share the error of HSE06's gap. We have no test on such magnets, and in our tests on four magnetic dioxides of actinides HSE06 missed the measured gap by 0.3 eV on average.", "The remaining notes are on the crystal's structure and ground state.", "A partly filled 5f shell has several states in r²SCAN, and a calculation can end in one that is up to 0.1 eV per atom above the lowest, with another gap and another ranking of the magnetic orders.", "r²SCAN puts the filled 5f levels of plutonium too high and the empty ones too low, so the real gap may be much wider than r²SCAN's, as it was by 1.5 to 2 eV in our tests of three dioxides.", "The ground state's two gaps alone don't show whether spin–orbit coupling has inverted the bands.", "r²SCAN+rVV10 can choose the wrong magnetic order, or give one to a crystal that really has none."], "caution": "Some of these results are doubtful; see the notes after them.", "structure": {"cell": {"a": 7.189, "c": 7.316}, "sites": [["Mg", "1a", 0, 0, 0], ["Pu", "1b", 0, 0, 0.5], ["I", "6k", 0.3237, 0, 0.2402]], "relaxed_in": "r²SCAN+rVV10", "starting_structure": "a calculated one from the Alexandria database"}, "values": {"refractive_index_at_long_wavelengths": 2.27, "electronic_permittivity": 5.15, "refractive_index_at_589_nm": 2.29, "refractive_index_at_589_nm_by_polarisation": {"across c": 2.27, "along c": 2.34}, "birefringence_at_long_wavelengths": 0.118, "birefringence_at_589_nm": 0.336, "abbe_number": null, "onset_of_direct_absorption_at_1_per_μm_eV": 1.46, "onset_above_band_gap_eV": 0.39, "onset_of_direct_absorption_at_10_per_μm_eV": 1.86, "direct_absorption_at_589_nm_per_μm": 12, "efficiency_of_an_ideal_solar_cell_0.5_μm_thick_by_direct_absorption_percent": 22.3}, "ground_state": {"method": "r²SCAN+rVV10", "program": "dft", "energy_above_hull_meV_per_atom": 50, "magnetic_order": "antiferromagnetic"}, "notes_on_the_results": {"notes": ["Every transition is moved up by 0.76 eV, which makes the least direct gap 1.12 eV, as in HSE06. The band gap in HSE06 is 1.07 eV, and without phonons nothing is absorbed between the two.", "The transition across r²SCAN+rVV10's least direct gap is forbidden or nearly so: its Kane energy 2|p|²/m is under 0.01 eV. No transition at that point up to 3.0 eV higher has a mean Kane energy of 1 eV.", "Direct absorption that is under 1 per μm, but can still matter in a thick piece, begins at the least direct gap of 1.12 eV.", "The polarisations' onsets lie close together: their spread, from where one reaches 1 per μm to where all do, is 0.08 eV.", "Up to 8 eV, the mean ε₂, smoothed by 0.1 eV, has peaks of 2.6 at 2.1 eV, 2.0 at 3.4 eV, 4.0 at 4.9 eV and 3.2 at 6.0 eV.", "Light of 589 nm lies above the direct gap, so the index there is the real part of a complex one, which we haven't tested and which can change fast with the wavelength. The mean index doesn't rise from 656 nm to 486, where it is 2.44 and 2.11, so it has no Abbe number.", "Sunlight (AM1.5G) offers 44.9 mA/cm² above the band gap of 1.07 eV, of which a film 500 nm thick on a mirror, with no reflection at its front, absorbs 31.5. With only the radiative loss of a perfect absorber with that gap, a film's efficiency would be 22.3%. That is as uncertain as the absorption near the edge.", "The shift exceeds the gap that it corrects, so the strength of the absorption near the edge is uncertain. Where that absorption is strong, the index is uncertain too, even at long wavelengths. In a magnet one shift for all transitions is crude, and those within an ion's own shell, which colour many such crystals, are missing. Local fields would lower the index and the absorption most for light polarised perpendicular to its chains. With Pu, spin–orbit coupling could lower the edge by anything from almost nothing to about 1.2 eV, and no value from this spectrum is corrected for that. If p, d or f levels of Pu and I form a band edge, spin–orbit coupling mixes them, which can brighten a weak or forbidden transition, though not one that parity forbids. r²SCAN+rVV10 misplaces the f levels of Pu, so the transitions from or to them are unreliable.", "The order of its spins splits polarisations that the given structure makes alike, so the spread of the onsets is unsure, and the birefringence may owe something to that order.", "The remaining notes are on the crystal's structure and ground state.", "The crystal's relaxation began in space group C2/m with 8 atoms in the primitive cell, and ended within 0.03 Å of the higher symmetry of space group P-31m.", "The ground state's moments on plutonium are the spins alone, without the orbital moments that spin–orbit coupling brings. The real moments on plutonium, and their order, may be quite different, or they may vanish.", "Relaxing the crystal in its magnetic order failed or led to another order, so its structure is not its own minimum."]}, "run_times": {"this_property": ["HSE06 single point with band energies, 2 runs (16 atoms, 12 k-points, bands at 6 k-points, spin-polarised): 19 to 26 min each on 32 vCPUs (Intel Xeon).", "PBEsol+U single point, 2 runs (16 atoms, 4 k-points, spin-polarised): 32 s to 6.3 min each on 4 vCPUs (Intel Xeon).", "PBEsol+U search for the lowest filling of the orbitals (16 atoms, 4 k-points, spin-polarised, light settings): 18 min on 4 vCPUs (Intel Xeon).", "r²SCAN+rVV10 single point with independent-particle optics, 2 runs (16 atoms, 72 k-points, spin-polarised): 8.6 min (1 k-point for the optics, 47 empty bands) and 43 min (133 empty bands, k·p interpolation between the k-points) on 16 vCPUs (Intel Xeon).", "Together these used 39 vCPU-hours."]}}